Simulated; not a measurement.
{"formula": "Yb2CoRhO6", "space_group": "C2/m", "property": "band gap", "method": {"name": "HSE06, without phonons or spin–orbit coupling", "program": "dft", "known_error": "We have no test on such magnets, and in our tests on 44 magnetic insulators of 3d metals HSE06 missed the measured gap by 0.7 eV on average."}, "notes": ["Whether the gap is direct is judged in the zone of the magnetic cell, which is 4 times as large as the crystal's primitive cell and folds its bands.", "If this gap lies between the filled and the empty d levels of Co, HSE06 may overstate it, since in pyrite it sets such levels over 1 eV farther apart than GW does (Zhang and Jiang, 2021, Front. Chem. 9, 747972).", "HSE06 with spin–orbit coupling isn't set up here for magnets.", "Spin–orbit coupling, which is left out, splits a partly filled f shell, and may change this gap markedly.", "The remaining notes are on the crystal's structure and ground state.", "r²SCAN binds trivalent Yb too weakly, by about 0.6 eV for each Yb atom beyond its usual error, and divalent YbCl₂ by 0.4, in our tests against measurement. It also puts Yb's filled 4f levels too high, which narrows the gap of a compound of divalent Yb or closes it.", "r²SCAN+U can choose the wrong magnetic order, or give one to a crystal that really has none."], "structure": {"cell": {"a": 9.208, "b": 5.219, "c": 5.392, "beta": 123.81}, "sites": [["Yb", "4i", 0.2515, 0, 0.775], ["Co", "2a", 0, 0, 0], ["Rh", "2d", 0, 0.5, 0.5], ["O", "4i", 0.241, 0, 0.3562], ["O", "8j", 0.0701, 0.2476, 0.8298]], "relaxed_in": "r²SCAN+U (U = 2.3 eV on Co)", "starting_structure": "a calculated one from the Alexandria database"}, "values": {"band_gap_eV": 2.47, "gap_type": "indirect, but nearly direct", "least_direct_gap_eV": 2.48, "band_gap_with_spin_orbit_eV": null, "sizes_of_the_largest_moments_within_atomic_spheres_μB": {"Yb": 0.98}}, "ground_state": {"method": "r²SCAN+U", "program": "dft", "energy_above_hull_meV_per_atom": 106, "band_gap_eV": 0.2, "magnetic_order": "antiferromagnetic"}, "run_times": {"this_property": ["HSE06 single point with band energies, 2 runs (40 atoms, 16 k-points, spin-polarised): 39 min (bands at 5 k-points) and 39 min (bands at 6 k-points) on 32 vCPUs (AMD EPYC)."]}}